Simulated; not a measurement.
{"formula": "Ca3AsN", "space_group": "Pnma", "property": "point defect", "of": {"defect": "Li on Ca's site", "site": ["Ca", "8d", 0.2186, 0.0204, 0.7186]}, "method": {"name": "r²SCAN supercell at one k-point, searched from several starting structures in PBEsol, corrected for its size, and set against HSE06's band edges", "program": "VASP 6.6.1, with our DFT code for the band edges and the permittivity, and pydefect 0.10.1 for the correction", "known_error": "Twenty-four acceptors' levels were 0.26 eV from measured ones on average, and mostly too deep; formation energies were 0.5 eV off for Schottky and Frenkel pairs, nearly all in halides, and a like calculation of neutral oxygen vacancies was 0.8 eV off."}, "notes": ["Charges from +1 to −1 were calculated, in a supercell of 60 atoms whose images lie 9.5 Å apart. There, at one mean-value k-point, away from Γ, VASP relaxed twelve defect structures with PBEsol, and then, with r²SCAN, the best at each charge that the defect held. A relaxation stops, often at its first step in the second functional, once it is predicted to gain under 4 meV more in the first or 8 meV in the second, and that gain is counted. One that runs out of steps may have up to 50 meV left. The size correction (after Kumagai and Oba) uses a static permittivity of 23 to 26 by axis. Of two sites it is on the one that is lowest at a charge of −1, by 0.04 eV in PBEsol. Its other charges were started only there, and on another site its levels may differ.", "Only the nearest neighbours are listed, so longer bonds may be left out.", "The remaining notes are on the crystal's structure and ground state.", "The gap in r²SCAN is typically 20 to 30% too narrow, by our tests."], "caution": "Some of these results are doubtful; see the notes after them.", "structure": {"cell": {"a": 6.699, "b": 9.502, "c": 6.701}, "sites": [["Ca", "4c", 0.0062, 0.25, 0.0396], ["Ca", "8d", 0.2186, 0.0204, 0.7186], ["As", "4c", 0.4834, 0.25, -0.0019], ["N", "4a", 0, 0, 0]], "relaxed_in": "r²SCAN", "starting_structure": "a measured one from the Crystallography Open Database"}, "values": {"host_band_gap_eV": 1.7, "stable_charges": [0, -1], "transition_levels": [{"charges": "0/-1", "above_valence_band_eV": 0.01, "below_conduction_band_eV": 1.69, "kind": "shallow acceptor"}], "formation_energy_with_fermi_level_at_valence_band_top_eV": {"0": 1.25, "-1": 1.25}, "formation_energy_with_fermi_level_in_mid_gap_eV": 0.4, "growth_for_these_energies": {"favours_the_defect": "most", "chemical_potentials_from_elements_at_0_K_eV": {"Li": -0.29, "Ca": -1.01}, "in_equilibrium_with": ["N₂ gas at 1000 K and 1 bar", "solid Li₃As from the Materials Project"]}}, "ground_state": {"method": "r²SCAN", "program": "our DFT code", "energy_above_hull_meV_per_atom": 0, "magnetic_order": "none"}, "notes_on_the_results": {"notes": ["Aligned by the mean electrostatic potential, HSE06's valence-band top lies 0.32 eV below r²SCAN's, and its conduction-band bottom 0.13 eV above r²SCAN's, whose gap is 1.25 eV with the supercell's settings. Unless it is said below, a deep level stays put while those edges move, so its depth changes by that edge's shift.", "The level (0/−1) is shallow: no deeper state of its hole was found by a search that began in PBEsol, and a hydrogen-like model with a calculated band mass of 0.41 free-electron masses binds it by under 0.01 eV.", "At a charge of −1, it has 2 N at 2.39 Å and 3 As at 2.98 to 3.57 Å, where Ca had 2 N at 2.40 Å and 3 As at 3.06 to 3.38 Å.", "With the Fermi level at the valence-band top, the formation energy is 3.74 eV at a charge of +1. By these runs that charge is never stable, and in a larger cell the defect may not keep it.", "N₂ is taken as no richer than at 1000 K and 1 bar, and all else is at 0 K. With the Fermi level less than 0.45 eV below the conduction-band bottom its energy is below zero, so it would form until it had pushed the Fermi level back."]}, "run_times": {"this_property": ["Our DFT code, r²SCAN single point (20 atoms, 24 k-points): 12 s on 4 vCPUs (Intel Xeon).", "Our DFT code, HSE06 single point (20 atoms, 32 k-points): 69 s on 32 vCPUs (Intel Xeon).", "Our DFT code, r²SCAN single point with band energies (20 atoms, 54 k-points, bands at 4 k-points): 23 s on 4 vCPUs (Intel Xeon).", "Our DFT code, r²SCAN DFPT Γ-point phonons, permittivity and Born charges with their ground state (20 atoms, 72 k-points, further k-points of its own for the field's response): 3.4 min on 16 vCPUs (AMD EPYC).", "pydefect, finite-size charge corrections, 13 runs: 2 to 3 s each on 4 vCPUs (AMD EPYC), summing to 31 s.", "Its runs, timed or not, include those on the perfect crystal, and any on an element, but not those behind its hull of competing phases."]}}